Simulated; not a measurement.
{"formula": "K2Pd3S4", "space_group": "Fddd", "property": "electric field gradients and quadrupole couplings", "method": {"name": "r²SCAN", "program": "dft", "known_error": "In our tests on 74 crystals, 83 quadrupole couplings of various elements lay typically 10% from the measured ones, and within 25% four times in five, though small ones can be far off."}, "notes": ["The gradients are for atoms at rest. Vzz is the tensor's principal value of largest size. A coupling is the size of eQVzz/h, for the isotope's tabulated quadrupole moment Q (Stone, IAEA, INDC(NDS)-0833, 2021). A site's number counts its element's sites in the structure's order.", "The remaining notes are on the crystal's structure and ground state.", "The gap in r²SCAN is typically 20 to 30% too narrow, by our tests."], "caution": "Some of these results are doubtful; see the notes after them.", "structure": {"origin_choice": 2, "cell": {"a": 6.12, "b": 10.704, "c": 25.839}, "sites": [["K", "16g", 0.125, 0.125, 0.5467], ["Pd", "8a", 0.125, 0.125, 0.125], ["Pd", "16g", 0.125, 0.125, 0.3742], ["S", "32h", 0.1192, 0.2912, 0.0651]], "relaxed_in": "r²SCAN", "starting_structure": "a calculated one from the Materials Project"}, "values": {"sites": {"K": {"Vzz_1e21_V_per_m2": -0.95, "asymmetry": 0.15, "Vzz_axis": "towards a neighbouring S", "isotope": "39K", "quadrupole_coupling_size_MHz": 1.38, "highest_NQR_line_MHz": 0.695}, "Pd1": {"Vzz_1e21_V_per_m2": null}, "Pd2": {"Vzz_1e21_V_per_m2": null}, "S": {"Vzz_1e21_V_per_m2": -1.77, "asymmetry": 0.9, "isotope": "33S", "quadrupole_coupling_size_MHz": 2.98, "highest_NQR_line_MHz": 1.67}}}, "ground_state": {"method": "r²SCAN", "program": "dft", "energy_above_hull_meV_per_atom": 0, "magnetic_order": "none"}, "notes_on_the_results": {"notes": ["In 10²¹ V/m², Vzz comes out as +5.1 (asymmetry 0.68) at Pd1 and +4.84 (asymmetry 0.42) at Pd2. That isn't given as a value, since it's what is left of large parts that cancel, on which our codes have disagreed.", "Where the asymmetry is near 1, Vzz's sign and axis say little."]}, "run_times": {"this_property": ["r²SCAN single point with electric field gradients (18 atoms, 96 k-points): 21 s on 4 vCPUs (AMD EPYC)."]}}